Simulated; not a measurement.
{"formula": "RbNaSiS3", "space_group": "P-1", "property": "band gap", "method": {"name": "HSE06, without phonons or spin–orbit coupling, but for the values that name the coupling", "program": "dft", "known_error": "In our tests on crystals other than halides to which it gave 4 to 6 eV, HSE06 missed 14 measured band gaps by 0.4 eV on average, nearly always too narrow, and 28 edges of absorption by as much, either way."}, "notes": ["HSE06's band edges were sought on its k-mesh, at points where the ground state's bands lie at or near their edges, and where its own levels pointed to a narrower gap. So a place that symmetry doesn't fix is usually taken from those bands, and is only rough.", "Coordinates of k are in the reciprocal axes of the conventional cell."], "values": {"band_gap_eV": 4.16, "gap_type": "indirect", "valence_top_at": "zone-boundary point k = (0.5, 0.5, 0)", "conduction_bottom_at": "near k = (0.2, −0.38, 0.06)", "least_direct_gap_eV": 4.25, "least_direct_gap_at": "near k = (0.2, −0.37, 0.04)", "band_gap_with_spin_orbit_eV": 4.16}, "structure": {"cell": {"a": 6.681, "b": 7.021, "c": 7.487, "alpha": 79.95, "beta": 74.74, "gamma": 65.15}, "sites": [["Rb", "2i", 0.196, 0.4355, 0.1903], ["Na", "2i", 0.4326, 0.7908, 0.3885], ["Si", "2i", 0.1385, 0.9342, 0.8097], ["S", "2i", 0.1775, 0.1501, 0.592], ["S", "2i", 0.2207, 0.9824, 0.0615], ["S", "2i", 0.3013, 0.6206, 0.7483]], "relaxed_in": "r²SCAN+rVV10", "starting_structure": "a calculated one from the Open Quantum Materials Database"}, "ground_state": {"method": "r²SCAN+rVV10", "program": "dft", "energy_above_hull_meV_per_atom": 10, "band_gap_eV": 3.45, "magnetic_order": "none"}, "notes_on_the_results": {"notes": ["Spin–orbit coupling doesn't change the gap in r²SCAN on this structure, and so is taken not to change HSE06's."]}, "run_times": {"this_property": ["HSE06 single point with band energies (12 atoms, 3×3×3 k-mesh, bands at 11 k-points): 17 s on 16 vCPUs (Intel Xeon).", "r²SCAN single point (12 atoms, 36 k-points): 12 s on 4 vCPUs (Intel Xeon).", "r²SCAN single point (12 atoms, 140 k-points): 16 s on 16 vCPUs (Intel Xeon).", "r²SCAN single point with band energies, 2 runs (12 atoms, 36 k-points): 9 s (bands at 51 k-points) and 11 s (bands at 126 k-points) on 16 vCPUs (Intel Xeon).", "r²SCAN single point with band energies (12 atoms, 36 k-points, bands at 30 k-points): 17 s on 4 vCPUs (Intel Xeon).", "r²SCAN+SOC single point with band energies (12 atoms, 36 k-points, with a search for the band edges over many further k-points): 20 s on 16 vCPUs (Intel Xeon).", "Together these used 21 vCPU-minutes.", "Of these, the runs added for a study of the band edges with spin–orbit coupling (methods run: r²SCAN, r²SCAN+SOC) used 17 vCPU-minutes.", "A calculation may also rest on runs that weren't added for it."]}}